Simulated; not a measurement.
{"formula": "C4H6N2O3", "space_group": "P2_12_12_1", "property": "spin–orbit splittings at the band edges", "method": {"name": "r²SCAN with spin–orbit coupling", "program": "dft", "known_error": "In our tests on 11 semiconductors with no atom heavier than tellurium, r²SCAN's split-off energies were typically 5% under the measured ones (in Carrier and Wei, arXiv:cond-mat/0403409), while its gaps are usually too narrow, and its spin splittings have had only one test against measurement (Sakano et al., arXiv:1205.3005)."}, "notes": ["The bands, and so the gap, were made self-consistent with spin–orbit coupling, with no atom moved.", "Coordinates of k are in the reciprocal axes of the conventional cell.", "The remaining notes are on the crystal's structure and ground state.", "In a crystal of molecules, the gap in r²SCAN+rVV10 was typically 35 to 45% narrower than by G₀W₀ in our tests."], "values": {"r²SCAN_gap_without_the_coupling_eV": 3.5, "r²SCAN_gap_with_the_coupling_eV": 3.5, "valence_top_at": "Γ", "conduction_bottom_at": "near k = (0.42, 0, 0.08)", "valence_spin_splitting_meV": 0, "valence_spin_splitting_coefficient_α_eV_Å": "under 0.05", "conduction_spin_splitting_meV": 0}, "structure": {"cell": {"a": 6.309, "b": 7.832, "c": 10.686}, "sites": [["C", "4a", 0.1218, 0.0525, 0.2641], ["C", "4a", 0.116, 0.8219, 0.6692], ["C", "4a", 0.1342, 0.6863, 0.5683], ["C", "4a", 0.2405, 0.9891, 0.6482], ["H", "4a", 0.0523, 0.3388, 0.8089], ["H", "4a", 0.0432, 0.5847, 0.2551], ["H", "4a", 0.1324, 0.9661, 0.3439], ["H", "4a", 0.1382, 0.44, 0.5419], ["H", "4a", 0.143, 0.1025, 0.657], ["H", "4a", 0.1746, 0.0077, 0.0601], ["O", "4a", 0.1236, 0.2975, 0.4504], ["O", "4a", 0.1325, 0.5304, 0.6132], ["O", "4a", 0.1418, 0.7242, 0.458], ["N", "4a", 0.2387, 0.6804, 0.866], ["N", "4a", 0.2473, 0.7936, 0.7808]], "relaxed_in": "r²SCAN+rVV10", "starting_structure": "a measured one from the Crystallography Open Database"}, "ground_state": {"method": "r²SCAN+rVV10", "program": "dft", "energy_above_hull_meV_per_atom": 396, "magnetic_order": "none"}, "notes_on_the_results": {"notes": ["Without the coupling, neither edge is a threefold level that lies clear of the other bands, so no split-off energy is given.", "Spins at the valence edge: the band's two branches lie within 1 meV of each other. Near Γ they have no splitting that is linear in k, or one with a coefficient under 0.05 eV Å. The fit gives about 0.005, which is too small to be resolved here.", "Spins at the conduction edge: the band's two branches lie within 1 meV of each other. The edge lies 0.096 Å⁻¹ from the zone-boundary point k = (0.5, 0, 0), where time reversal makes them meet, and 7.4 meV lower than the band there. That is more than the splitting, so the edge has been moved by something else, and no linear coefficient describes it.", "The remaining notes are on the crystal's structure and ground state.", "Its volume ends 8% smaller than in the measured structure from which it began. The calculation leaves out thermal and zero-point expansion."]}, "run_times": {"this_property": ["r²SCAN single point (60 atoms, 24 k-points): 22 s on 4 vCPUs (AMD EPYC).", "r²SCAN single point (60 atoms, 72 k-points): 20 s on 16 vCPUs (Intel Xeon).", "r²SCAN single point with band energies, 2 runs (60 atoms, 24 k-points): 21 s (bands at 23 k-points) and 23 s (bands at 43 k-points) on 16 vCPUs (AMD EPYC).", "r²SCAN+SOC single point with band energies (60 atoms, 24 k-points, with a search for the band edges over many further k-points): 2.4 min on 16 vCPUs (AMD EPYC).", "Together these used 57 vCPU-minutes."]}}